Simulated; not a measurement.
{"formula": "MnCr2S4", "space_group": "C2/m", "property": "Raman spectrum", "method": {"name": "harmonic modes at Γ, from force constants by displacements in r²SCAN", "program": "The DFT code, with our own scripts for the modes and their symmetries", "known_error": "In our tests on 11 magnets with a gap, ten of them with a U, half of 62 measured Raman lines were met within 1.2%, and nine in ten within 3.8%."}, "notes": ["Only a few kinds of bond are examined in naming a mode's motion, so it may also stretch others.", "Scattering by magnons is left out.", "The remaining notes are on the crystal's structure and ground state.", "A real form can lie above another if it is made at high pressure or temperature. DFT can also misrank two forms, as r²SCAN puts rutile above anatase, and hcp Co above bcc.", "r²SCAN can choose the wrong magnetic order, or give one to a crystal that really has none."], "caution": "The crystal's structure or ground state is in some doubt; see the notes after the results.", "values": {"lines_allowed_by_symmetry": 9, "strongest_line_cm-1": null, "strongest_line_percent_of_area": null, "strongest_line_efficiency_1e-9_per_cm_per_sr": null, "total_efficiency_1e-9_per_cm_per_sr": null, "lines": [{"frequency_cm-1": 150, "symmetry": "Bg", "kinetic_energy_and_motion": "Cr 64%, S 36%"}, {"frequency_cm-1": 170, "symmetry": "Ag", "kinetic_energy_and_motion": "S 51%, Cr 49%"}, {"frequency_cm-1": 203, "symmetry": "Ag", "kinetic_energy_and_motion": "Cr 65%, S 35%"}, {"frequency_cm-1": 249, "symmetry": "Bg", "kinetic_energy_and_motion": "S 98%"}, {"frequency_cm-1": 270, "symmetry": "Ag", "kinetic_energy_and_motion": "S 81%, Cr 19%"}, {"frequency_cm-1": 291, "symmetry": "Ag", "kinetic_energy_and_motion": "S 79%, Cr 21%; stretches Cr–S"}, {"frequency_cm-1": 303, "symmetry": "Bg", "kinetic_energy_and_motion": "S 67%, Cr 33%; stretches Cr–S"}, {"frequency_cm-1": 321, "symmetry": "Ag", "kinetic_energy_and_motion": "S 65%, Cr 35%; stretches Cr–S"}, {"frequency_cm-1": 349, "symmetry": "Ag", "kinetic_energy_and_motion": "S 88%; stretches Cr–S and Mn–S"}], "optical_modes_by_where_symmetry_allows_them": {"Raman": "6Ag + 3Bg", "infrared": "3Au + 6Bu"}}, "structure": {"cell": {"a": 13.149, "b": 3.504, "c": 5.971, "beta": 117.55}, "sites": [["Mn", "2a", 0, 0, 0], ["Cr", "4i", 0.2571, 0, 0.2411], ["S", "4i", 0.1299, 0, 0.7982], ["S", "4i", 0.3597, 0, 0.6995]], "relaxed_in": "r²SCAN", "starting_structure": "a calculated one from the Materials Project"}, "ground_state": {"method": "r²SCAN", "program": "dft", "energy_above_hull_meV_per_atom": 32, "magnetic_order": "antiferromagnetic"}, "notes_on_the_results": {"notes": ["The lines' areas aren't calculated. The DFT code gives a magnet's only in a GGA, and in PBEsol without a U this one has no gap, or almost none.", "A separate calculation of its harmonic spectrum, by frozen waves, found no imaginary mode at its own wavevectors.", "The remaining notes are on the crystal's structure and ground state.", "The crystal lies 32 meV per atom above another structure of this formula, a measured one (COD 9012044) in space group Fd-3m.", "Without a U, the gap in r²SCAN of a compound with moments on an open d shell can be several times too narrow."]}, "run_times": {"this_property": ["r²SCAN finite-difference Γ-point phonons with their ground state (14 atoms, 120 k-points, spin-polarised): 11 min on 16 vCPUs (AMD EPYC).", "PBEsol single point (14 atoms, 48 k-points, spin-polarised): 19 s on 4 vCPUs (Intel Xeon).", "Together these used 2.9 vCPU-hours."]}}